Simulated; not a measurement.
{"material": "Pt₃Ga on GaN(10-10)", "family": "contacts to nitride semiconductors", "design": {"semiconductor": "GaN", "face": "(10-10)", "contact": "Pt3Ga"}, "name": "Pt₃Ga on GaN(10-10)", "semiconductor": "GaN", "semiconductor_face": "(10-10)", "contact": "Pt3Ga", "contact_structure": "relaxed from COD 1523390", "contact_space_group": "P4/mbm", "spin": "none, so any magnetic order is left out", "terminating_element": null, "segregated_element": null, "method": "Periodic cells of alternating semiconductor and contact, each with two interfaces and its own orientation of the contact, which takes the strain. The learned potential PET-MAD chose each cell's endings and arrangement. Our DFT code then relaxed all but the semiconductor's middle in r²SCAN (PAW, 480 eV). A barrier joins r²SCAN's Fermi level to the bulk's HSE06 band edges through the electrostatic potential in that middle, with spin–orbit coupling in the valence edge. It and the interface energy are means of the cell's two interfaces. The interface energy is against the bulk semiconductor and the strained contact, whose strain energy is the learned potential's, at the chemical potentials given, which are in the middle of any range that is left free, and against the pure element for any added atoms. That with no reservoir has each cell at the potentials that favour it least, of those that the two crystals allow. A relaxation has settled once its forces are under 0.12 eV/Å and the next step promises under 0.03 eV, or once they are under 0.35 eV/Å and two steps have gained under 0.03 eV.", "check_against_measurements": {"summary": "This method failed its comparison with measurements on such contacts. Against published electron barriers of 13 contacts on GaN and AlN, it was 1.16 eV off (root mean square), though studies of n-type and p-type layers differ by more than that among themselves. Within one study, the difference between two contacts was 1.00 eV off, which is worse than the 0.42 eV of predicting none. AlGaN₂, BN, most compounds and interface energies are unchecked. That comparison came before the search was made to favour stoichiometric faces, and a rerun of most of its cases was still worse than predicting none. The calculated gaps of GaN and AlN are 3.15 and 5.61 eV, against a measured 3.43 (Liu et al., MRS Proceedings) and 6.02 (Physical Review B 82, 075208, 2010). So these values are this method's, and aren't known to be a real contact's.", "properties": {}}, "notes": ["with one cell, the barrier is that of the arrangement found, and another search could give a different one", "every interface is clean and at 0 K; the search lets the outer 3 to 4 Å of each crystal mix, which for a reactive metal can take up most or all of the contact, as that may be only 11 Å thick", "the search is short and can miss the lowest arrangement, and the barriers have no image lowering or band bending", "the k-mesh is shifted to leave out the zone's centre, so states at a band's very edge aren't sampled; a negative barrier means that the Fermi level lies in the band, and its size is rough", "VASP supplied the band edges' small steps from the k-mesh to the true extrema, and the spin–orbit shift", "in choosing the cells, any more or less N than a stoichiometric face has was priced at whichever end of the semiconductor's range of chemical potentials favours it least"], "electron_barrier_eV": 1.25, "hole_barrier_eV": 1.9, "hse06_band_gap_eV": 3.15, "interface_energy_J_per_m2": 1.19, "interface_energy_with_no_reservoir_J_per_m2": 1.5, "values_are": "means over the cells", "cells_without_a_result": 0, "barrier_standard_error_eV": 0.27, "barrier_standard_error_is": "from the 0.27 eV by which such a contact's cells usually scatter", "chemical_potentials_against_the_elements_eV": {"Ga": -0.65, "N": -0.65, "Pt": -0.42}, "cells": [{"contact_face": "(101)", "contact_strains_percent": [-0.7, -5.6], "area_angstrom2": 49.7, "formula": "Ga60N48Pt27", "electron_barrier_eV": 1.25, "hole_barrier_eV": 1.9, "interface_energy_J_per_m2": 1.19, "rough_electron_barriers_at_the_semiconductors_upper_and_lower_faces_from_the_field_in_its_middle_eV": [1.34, 1.16], "k_mesh": [6, 4, 1], "largest_force_eV_per_angstrom": 0.094, "relaxation_settled": true, "thickest_mixed_layer_angstrom": 0.0, "contact_atoms": 39, "contact_atoms_over_3.6_angstrom_from_the_semiconductors": 27, "structure_from_the_learned_potential": {"lattice_angstrom": [[0.0, 5.194, 0.0], [-9.565, 0.0, 0.0], [-1.517, 0.092, 34.77]], "species": ["Ga", "Pt", "Pt", "Pt", "Pt", "Pt", "Pt", "Ga", "Pt", "Ga", "Ga", "Ga", "Ga", "N", "Ga", "N", "N", "N", "Ga", "N", "Ga", "N", "Ga", "Ga", "N", "Ga", "Ga", "N", "N", "N", "N", "N", "Ga", "Ga", "Ga", "Ga", "N", "Ga", "N", "Ga", "N", "Ga", "N", "Ga", "N", "Ga", "N", "Ga", "N", "Ga", "N", "Ga", "N", "Ga", "N", "Ga", "N", "Ga", "N", "Ga", "N", "Ga", "N", "Ga", "N", "Ga", "N", "Ga", "N", "Ga", "N", "Ga", "N", "Ga", "N", "Ga", "N", "Ga", "N", "Ga", "N", "Ga", "N", "Ga", "Ga", "Ga", "N", "N", "N", "N", "Ga", "N", "N", "Ga", "Ga", "N", "Ga", "Ga", "N", "Ga", "N", "N", "N", "Ga", "N", "Ga", "Ga", "Pt", "Ga", "Ga", "Pt", "Pt", "Pt", "Pt", "Ga", "Pt", "Pt", "Pt", "Ga", "Pt", "Ga", "Pt", "Pt", "Pt", "Pt", "Ga", "Pt", "Pt", "Ga", "Pt", "Pt", "Pt", "Pt", "Ga", "Pt"], "cartesian_positions_angstrom": [[-6.388, 1.029, -14.471], [-8.488, -0.442, -13.556], [0.096, 2.132, -13.774], [-5.963, 3.597, -13.905], [-3.171, 3.376, -13.699], [-1.377, 0.131, -12.708], [-3.952, 0.568, -12.483], [-7.826, 2.824, -12.012], [-6.559, 0.687, -12.072], [-1.592, 2.59, -11.986], [-4.804, 2.788, -11.877], [-1.618, 5.17, -10.235], [-7.967, 5.205, -10.105], [-7.974, 3.26, -10.106], [-4.797, 0.041, -10.098], [-1.598, 3.19, -10.137], [-4.793, 3.285, -10.024], [-9.585, 0.628, -9.249], [-9.567, 2.58, -9.222], [-3.167, 0.634, -9.202], [-6.393, 2.61, -9.165], [-6.385, 0.665, -9.123], [-3.182, 2.584, -9.188], [-9.57, 5.185, -7.38], [-9.566, 3.227, -7.383], [-3.179, 5.187, -7.357], [-6.378, 5.187, -7.301], [-6.384, 3.24, -7.329], [-3.184, 3.231, -7.357], [-1.585, 0.636, -6.448], [-7.99, 0.64, -6.437], [-4.77, 0.64, -6.432], [-1.589, 2.593, -6.441], [-7.982, 2.596, -6.431], [-4.778, 2.596, -6.43], [-4.779, -0.0, -4.589], [-4.782, 3.238, -4.598], [-1.592, 0.001, -4.6], [-1.593, 3.237, -4.606], [-7.976, 0.0, -4.592], [-7.974, 3.239, -4.599], [-6.377, 2.599, -3.682], [-6.377, 0.642, -3.682], [-3.188, 2.599, -3.682], [-3.188, 0.642, -3.682], [0.0, 2.599, -3.682], [0.0, 0.642, -3.682], [-3.188, 0.002, -1.841], [-3.188, 3.239, -1.841], [0.0, 0.002, -1.841], [0.0, 3.239, -1.841], [-6.377, 0.002, -1.841], [-6.377, 3.239, -1.841], [-4.783, 2.599, -0.92], [-4.783, 0.642, -0.92], [-1.594, 2.599, -0.92], [-1.594, 0.642, -0.92], [-7.971, 2.599, -0.92], [-7.971, 0.642, -0.92], [-1.594, 0.002, 0.92], [-1.594, 3.239, 0.92], [-7.971, 0.002, 0.92], [-7.971, 3.239, 0.92], [-4.783, 0.002, 0.92], [-4.783, 3.239, 0.92], [-3.188, 2.599, 1.841], [-3.188, 0.642, 1.841], [0.0, 2.599, 1.841], [0.0, 0.642, 1.841], [-6.377, 2.599, 1.841], [-6.377, 0.642, 1.841], [0.0, 0.002, 3.682], [0.0, 3.239, 3.682], [-6.377, 0.002, 3.682], [-6.377, 3.239, 3.682], [-3.188, 0.002, 3.682], [-3.188, 3.239, 3.682], [-1.59, 2.598, 4.584], [-1.594, 0.645, 4.588], [-7.969, 2.603, 4.608], [-7.969, 0.644, 4.602], [-4.788, 2.6, 4.596], [-4.786, 0.643, 4.602], [-1.589, 5.195, 6.417], [-7.961, 5.202, 6.439], [-4.793, 5.198, 6.44], [-1.584, 3.243, 6.417], [-4.8, 3.242, 6.441], [-7.966, 3.243, 6.461], [-3.185, 0.647, 7.325], [-3.182, 2.595, 7.301], [-9.564, 0.648, 7.332], [-6.378, 0.644, 7.387], [-0.008, 2.6, 7.359], [-6.378, 2.602, 7.391], [-3.174, 3.258, 9.116], [-3.168, 5.2, 9.155], [-9.553, 5.21, 9.163], [-0.028, 3.247, 9.206], [-6.398, 5.221, 9.245], [-6.376, 3.258, 9.271], [-4.765, 0.691, 10.059], [-1.581, 0.652, 10.062], [-4.735, 2.64, 10.112], [-7.988, 0.687, 10.132], [-1.623, 2.601, 10.178], [-8.007, 2.642, 10.202], [-8.372, 4.639, 11.804], [-4.556, 0.211, 11.892], [-1.339, 5.174, 11.868], [-3.249, 3.305, 12.093], [-0.557, 2.724, 12.81], [-5.305, 1.975, 13.469], [-2.733, 1.023, 13.68], [-7.441, 0.772, 13.743], [-7.644, 3.328, 14.054], [-4.905, 4.549, 14.277], [-0.265, 5.198, 14.264], [-2.364, 3.65, 14.417], [-9.016, 1.968, 16.019], [-6.162, 3.646, 16.257], [-1.489, 3.726, 16.768], [-3.871, 2.408, 15.95], [-6.32, 1.117, 16.041], [-3.947, 5.055, 17.031], [-1.735, 0.997, 16.188], [-8.446, 4.564, 16.531], [-7.596, 2.555, 18.259], [-4.491, 0.869, 19.921], [-2.574, 1.809, 18.497], [-9.697, 0.724, 18.516], [-2.561, 4.405, 19.424], [-4.961, 2.933, 18.467], [-9.748, 3.406, 19.083], [-6.458, 5.218, 18.623]]}, "structure_relaxed_in_r2scan": {"lattice_angstrom": [[0.0, 5.194, 0.0], [-9.565, 0.0, 0.0], [-1.272, -0.131, 34.753]], "species": ["Ga", "Pt", "Pt", "Pt", "Pt", "Pt", "Pt", "Ga", "Pt", "Ga", "Ga", "Ga", "Ga", "N", "Ga", "N", "N", "N", "Ga", "N", "Ga", "N", "Ga", "Ga", "N", "Ga", "Ga", "N", "N", "N", "N", "N", "Ga", "Ga", "Ga", "Ga", "N", "Ga", "N", "Ga", "N", "Ga", "N", "Ga", "N", "Ga", "N", "Ga", "N", "Ga", "N", "Ga", "N", "Ga", "N", "Ga", "N", "Ga", "N", "Ga", "N", "Ga", "N", "Ga", "N", "Ga", "N", "Ga", "N", "Ga", "N", "Ga", "N", "Ga", "N", "Ga", "N", "Ga", "N", "Ga", "N", "Ga", "N", "Ga", "Ga", "Ga", "N", "N", "N", "N", "Ga", "N", "N", "Ga", "Ga", "N", "Ga", "Ga", "N", "Ga", "N", "N", "N", "Ga", "N", "Ga", "Ga", "Pt", "Ga", "Ga", "Pt", "Pt", "Pt", "Pt", "Ga", "Pt", "Pt", "Pt", "Ga", "Pt", "Ga", "Pt", "Pt", "Pt", "Pt", "Ga", "Pt", "Pt", "Ga", "Pt", "Pt", "Pt", "Pt", "Ga", "Pt"], "cartesian_positions_angstrom": [[-6.77, 1.298, -14.474], [-8.613, -0.473, -13.57], [0.137, 2.103, -13.736], [-5.977, 3.708, -13.86], [-3.126, 3.297, -13.654], [-1.524, 0.189, -12.713], [-4.156, 0.369, -12.526], [-7.822, 2.919, -11.997], [-6.703, 0.706, -12.116], [-1.521, 2.613, -11.955], [-4.8, 2.674, -11.91], [-1.593, 5.181, -10.246], [-7.944, 5.224, -10.062], [-7.954, 3.283, -10.079], [-4.771, 0.011, -10.118], [-1.569, 3.204, -10.113], [-4.772, 3.25, -10.06], [-9.567, 0.641, -9.235], [-9.549, 2.59, -9.203], [-3.152, 0.628, -9.21], [-6.365, 2.607, -9.166], [-6.341, 0.66, -9.124], [-3.165, 2.577, -9.194], [-9.563, 5.188, -7.375], [-9.555, 3.234, -7.364], [-3.17, 5.185, -7.369], [-6.362, 5.186, -7.305], [-6.37, 3.239, -7.328], [-3.175, 3.23, -7.358], [-1.581, 0.637, -6.446], [-7.976, 0.639, -6.437], [-4.757, 0.638, -6.429], [-1.584, 2.593, -6.44], [-7.969, 2.594, -6.43], [-4.766, 2.592, -6.432], [-4.777, -0.002, -4.591], [-4.78, 3.238, -4.597], [-1.592, -0.0, -4.602], [-1.592, 3.237, -4.603], [-7.975, -0.0, -4.594], [-7.972, 3.239, -4.596], [-6.377, 2.599, -3.682], [-6.377, 0.642, -3.682], [-3.188, 2.599, -3.682], [-3.188, 0.642, -3.682], [0.0, 2.599, -3.682], [0.0, 0.642, -3.682], [-3.188, 0.002, -1.841], [-3.188, 3.239, -1.841], [0.0, 0.002, -1.841], [0.0, 3.239, -1.841], [-6.377, 0.002, -1.841], [-6.377, 3.239, -1.841], [-4.783, 2.599, -0.92], [-4.783, 0.642, -0.92], [-1.594, 2.599, -0.92], [-1.594, 0.642, -0.92], [-7.971, 2.599, -0.92], [-7.971, 0.642, -0.92], [-1.594, 0.002, 0.92], [-1.594, 3.239, 0.92], [-7.971, 0.002, 0.92], [-7.971, 3.239, 0.92], [-4.783, 0.002, 0.92], [-4.783, 3.239, 0.92], [-3.188, 2.599, 1.841], [-3.188, 0.642, 1.841], [0.0, 2.599, 1.841], [0.0, 0.642, 1.841], [-6.377, 2.599, 1.841], [-6.377, 0.642, 1.841], [0.0, 0.002, 3.682], [0.0, 3.239, 3.682], [-6.377, 0.002, 3.682], [-6.377, 3.239, 3.682], [-3.188, 0.002, 3.682], [-3.188, 3.239, 3.682], [-1.591, 2.595, 4.586], [-1.594, 0.642, 4.586], [-7.969, 2.6, 4.61], [-7.968, 0.642, 4.6], [-4.788, 2.597, 4.599], [-4.784, 0.641, 4.6], [-1.589, 5.189, 6.419], [-7.961, 5.197, 6.44], [-4.791, 5.193, 6.442], [-1.584, 3.237, 6.418], [-4.796, 3.237, 6.442], [-7.963, 3.239, 6.461], [-3.182, 0.639, 7.327], [-3.18, 2.586, 7.309], [-9.564, 0.642, 7.327], [-6.376, 0.643, 7.378], [-0.006, 2.592, 7.363], [-6.375, 2.598, 7.396], [-3.165, 3.247, 9.121], [-3.168, 5.188, 9.159], [-9.548, 5.208, 9.166], [-0.03, 3.242, 9.202], [-6.401, 5.218, 9.24], [-6.369, 3.255, 9.271], [-4.767, 0.679, 10.062], [-1.58, 0.643, 10.058], [-4.733, 2.631, 10.12], [-7.986, 0.69, 10.116], [-1.613, 2.593, 10.194], [-8.007, 2.648, 10.208], [-8.37, 4.635, 11.818], [-4.615, 0.192, 11.901], [-1.327, 5.192, 11.877], [-3.269, 3.308, 12.092], [-0.617, 2.717, 12.789], [-5.314, 2.017, 13.425], [-2.786, 1.011, 13.655], [-7.488, 0.834, 13.751], [-7.624, 3.366, 14.07], [-4.958, 4.588, 14.281], [-0.3, 5.217, 14.259], [-2.397, 3.689, 14.412], [-9.045, 1.994, 15.989], [-6.134, 3.701, 16.325], [-1.518, 3.782, 16.736], [-3.902, 2.434, 15.928], [-6.335, 1.161, 16.032], [-3.968, 5.131, 17.06], [-1.768, 1.068, 16.195], [-8.442, 4.572, 16.488], [-7.558, 2.526, 18.226], [-4.524, 0.82, 19.822], [-2.54, 1.874, 18.551], [-9.708, 0.661, 18.45], [-2.528, 4.461, 19.413], [-4.922, 3.063, 18.521], [-9.78, 3.315, 18.961], [-6.56, 5.222, 18.647]]}}], "notes_on_the_results": {"notes": ["the search could add or remove atoms at the chemical potentials given, as if from a reservoir, and the interface energy includes what that gained; had the two crystals been their only source, with pure elements left over, the same cells would give 1.50 J/m², or less if those elements reacted in turn"]}, "run_times": ["structure search with the learned potential PET-MAD (135 atoms): 863 s on 16 vCPUs (AMD EPYC).", "r²SCAN relaxation in our DFT code (135 atoms): 298 s on 16 vCPUs (AMD EPYC).", "r²SCAN single point in our DFT code (135 atoms): 942 s on 16 vCPUs (Intel Xeon)."]}